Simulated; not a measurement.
{"what": "Modifying a surface, as before an etch: added O, on bare Ru(0001)", "coverage": "3 O atoms in the cell, which is 4.0 per nm², or 1/4 for each (1×1) cell of the unreconstructed face", "series": "The coverage changes, through 1, 3, 4, 6, 9, 12 and 18 in the cell.", "method": "Plane-wave PAW DFT in our DFT code, with a smooth cutoff centred on 570 eV, a shifted 4×4 mesh, a dipole correction, and Gaussian smearing of 0.2 eV, extrapolated to zero. Slabs and gases were relaxed in r²SCAN+rVV10. RPBE and rev-vdW-DF2 are single points on the r²SCAN+rVV10 structures and lattice, and of those only rev-vdW-DF2 has dispersion. The cell keeps the untreated lattice, so a modified layer can be strained. Energies have no zero-point, thermal or spin–orbit terms, and none is a barrier. Each slab's energy had a search for lower electronic states, spin-polarised ones included. Each gas is the lowest of a few shapes, in each functional's own lowest spin, which needn't be the measured ground state.", "starting_surface": "Ru₆₀, over 75.6 Å². The slab was cut from the bulk crystal, with 5 atomic layers. The lowest 2 are held at the bulk's places.", "search": "Basin hopping with short anneals, on the learned potentials PET-MAD-XS and PET-MAD-S (1.6), which have no spin, tried 8,680 structures, with the added atoms on the surface, in its bonds and beneath it. The lowest structures with other added elements were also tried here, first on a learned potential. The surface's own atoms could move, but none was added or lost. A structure didn't count if a molecule had come off, if two like added atoms had bonded, if one lay among the held atoms, or if it stood over 6 Å above the starting top. DFT calculated 16 of them and relaxed 2, with PET-MAD-S choosing the optimiser's steps. DFT ranked them without spin, apart from the few that had a search for lower states. The lowest in this cell needn't be the real surface's form, nor one that it can reach.", "known_errors": "This kind's check against measurements passed for structures, and missed for energies and levels. In r²SCAN+rVV10, 25 bond lengths of adatoms on metals, Si and Ge were off by a mean 1.3% (0.03 Å), and the commonest site was right in all 30 layers, though for I on Ni(100) the lowest structure was a rebuilt one, and not the measured overlayer. It overbound H, O, Cl and I on metals by a mean 12% of the bond to the free atom (0.41 eV in 14 cases, against a mark of 8%), and by 28% in the four with a halogen. On those 14, rev-vdW-DF2 erred by 12% and RPBE by 5%. They take the lowest calculated coverage, which can be below the measured one. In r²SCAN+rVV10, eight changes of a work function, ionisation energy or electron affinity were off by a mean 38% (0.51 eV, against a mark of 25%), and 11 of 12 measured signs were right. The largest error was 87% (2.6 eV), for O on diamond, where the search found a rebuilt layer that the real surface needn't have. Against nine measured enthalpies of reactions among main-group gases, the bare electronic energies were off by a mean 2% (0.16 eV) in r²SCAN+rVV10, 8% in RPBE, 5% in rev-vdW-DF2 and 2% in HSE06. Against four of tungsten's fluorides, which also lack spin–orbit coupling, r²SCAN+rVV10 overbound by a mean 7% (0.9 eV). Removal energies haven't been checked against measurements, and aren't etch rates. They can jump by several eV between coverages, with how well the hole heals. Of about 1,600 whose remaining atoms another calculation also reached, a fifth were over 10% lower with the rest in its lowest known form. RPBE's removal energies can be far below the others'. In one test each on Si, TiN and HfO₂, relaxing the slabs in RPBE at its own volume raised them by 1, 5 and 19% (up to 0.65 eV), which closed under a fifth of that difference. A second search, twice as hard and from another seed, ended over 0.05 eV a cell above or below the first in 3 of 78 plain overlayers, and in 33 of 76 rebuilt layers. Those 33 differed by a median 3% of the mean reaction energy (0.04 eV), and four by over 10%. On the same structures and one k-point, VASP differed from our DFT code by a mean 0.7% in both 173 reaction energies (0.01 eV) and 100 removal energies (0.03 eV). We relaxed two coverages of N on this face again in r²SCAN+rVV10, on a slab with two more free layers. That raised their mean energies from N₂ by 7 and 18% (0.10 and 0.03 eV), and moved their changes of the work function by under 10%.", "lowest_structure_in_r²SCAN+rVV10": "The added atoms lie on the surface, and break none of its back bonds.", "reaction_energies_eV (negative is downhill)": [{"reaction": "1/2 O₂(g) → O(surface)", "mean_from_the_starting_surface": {"r²SCAN+rVV10": -3.28, "RPBE": -2.61, "rev-vdW-DF2": -3.14}, "methods_on_its_sign": "they agree", "mean_from_1_to_3_in_the_cell": {"r²SCAN+rVV10": -3.28, "RPBE": -2.62, "rev-vdW-DF2": -3.15}}, {"reaction": "O(g) → O(surface)", "mean_from_the_starting_surface": {"r²SCAN+rVV10": -6.11, "RPBE": -5.51, "rev-vdW-DF2": -6.22}, "methods_on_its_sign": "they agree"}, {"reaction": "H₂O(g) → O(surface) + H₂(g)", "mean_from_the_starting_surface": {"r²SCAN+rVV10": -0.8, "RPBE": -0.25, "rev-vdW-DF2": -0.71}, "methods_on_its_sign": "they agree"}], "taking_off_an_atom": {"about": "The energy to take one atom of the surface into the gas, alone or with ligands from within 5 Å. PET-MAD-S ranked up to 12 unlike atoms that have enough within that reach, mostly with only their own and the nearest others, and DFT relaxed what the easiest of those left behind. That had no further search, so each value is an upper bound on its reaction's energy in this cell. A lone atom was taken from a modified site. Bonds and moves are net changes, since a like atom can drop into the hole. Only these products were tried.", "from_this_surface": [{"leaves_as": "Ru(g)", "its_unpaired_electrons_in_r²SCAN+rVV10": 4, "energy_eV": {"r²SCAN+rVV10": 8.79, "RPBE": 7.64, "rev-vdW-DF2": 9.08}, "methods_on_the_sign": "they agree", "bonds_cut": {"Ru–Ru": 9, "Ru–O": 1}, "atoms_tried": 1, "largest_move_of_the_rest_Å": 0.26}, {"leaves_as": "RuO₃(g)", "its_unpaired_electrons_in_r²SCAN+rVV10": 0, "energy_eV": {"r²SCAN+rVV10": 10.76, "RPBE": 7.72, "rev-vdW-DF2": 9.75}, "methods_on_the_sign": "they agree", "bonds_cut": {"Ru–O": 9, "Ru–Ru": 9}, "its_ligands": "It had none of its 3 ligands, and took 3 from other atoms.", "atoms_tried": 2, "largest_move_of_the_rest_Å": 0.13}], "from_the_starting_surface": [{"leaves_as": "Ru(g)", "its_unpaired_electrons_in_r²SCAN+rVV10": 4, "energy_eV": {"r²SCAN+rVV10": 8.33, "RPBE": 7.4, "rev-vdW-DF2": 8.71}, "methods_on_the_sign": "they agree", "bonds_cut": {"Ru–Ru": 9}, "atoms_tried": 1, "largest_move_of_the_rest_Å": 0.05}]}, "the_modified_layer": {"about": "All in r²SCAN+rVV10, as means over each group. For the surface's own atoms, two numbers are the values before and after the modification. Bonds are judged by distance. A back bond joins two of the starting surface's atoms, other than H and terminal groups, and counts as broken once it's 25% longer or another atom has gone into it. ICOHP (more negative for a stronger covalent bond, and not a bond energy) and the bond order ICOBI come from our DFT code's own, still provisional projection, and compare only between bonds of the same elements. Bader's charges are left out where their basins are in doubt. Löwdin's depend on the projection, and show only trends.", "added_atoms": [{"atoms": "3 O, bonded to 3 Ru, in an hcp hollow", "height_over_those_Å": 1.12, "Bader_charge_e": -0.93, "Löwdin_charge_e": -0.66, "O–Ru": {"length_Å": 1.999, "ICOHP_eV": -3.52, "ICOBI": 0.47}}], "lowest_and_highest_added_atom_over_the_starting_top_Å": [1.19, 1.19], "mean_distance_to_the_nearest_like_added_atom_Å": {"O": 5.39}, "the_surface's_atoms": [{"atoms": "9 Ru, bonded to 1 O of the added atoms", "rise_Å": 0.06, "Bader_charge_e": [-0.06, 0.25], "change_of_Löwdin_charge_e": 0.22, "back_bonds_an_atom": {"before": 9.0, "kept": 9.0}, "kept_back_bonds": {"to": "Ru", "length_Å": [2.656, 2.672], "ICOHP_eV": [-1.57, -1.46], "ICOBI": [0.358, 0.331]}}], "broken_back_bonds_in_the_cell": 0}, "levels_eV": {"work_function_before_and_after": {"r²SCAN+rVV10": [5.08, 5.28], "RPBE": [4.8, 4.99], "rev-vdW-DF2": [5.23, 5.43]}, "its_change": {"r²SCAN+rVV10": 0.2, "RPBE": 0.19, "rev-vdW-DF2": 0.19}}, "other_structures": {"others_that_r²SCAN+rVV10_relaxed_to_within_0.01_to_0.2_eV_a_cell": 0, "some_with_other_sites_or_bonds (which needn't be the next lowest)": [{"r²SCAN+rVV10_energy_above_this_one_eV_a_cell": 1.41, "added_atoms": "3 O bonded to 3 Ru. Broken bonds of the surface's own: 20. New ones: 20."}]}, "structure": {"about": "Relaxed in r²SCAN+rVV10, in Cartesian Å, and without its 36 deepest atoms.", "cell": [[9.343, 0.0, 0.0], [-4.671, 8.091, 0.0], [0.0, 0.0, 28.0]], "added": ["O 1.56 5.40 11.63", "O 6.23 2.70 11.63", "O 1.56 0.00 11.63"], "others": ["Ru 3.21 0.00 10.51", "Ru 3.21 5.39 10.51", "Ru -1.46 2.70 10.51", "Ru 0.73 1.43 10.51", "Ru 0.73 6.83 10.51", "Ru 5.40 4.13 10.51", "Ru 0.73 3.96 10.51", "Ru 5.40 1.27 10.51", "Ru 5.40 6.66 10.51", "Ru -1.56 5.39 10.41", "Ru 3.11 2.70 10.41", "Ru 7.79 0.00 10.41", "Ru -0.77 6.76 8.42", "Ru 3.91 4.07 8.42", "Ru -0.77 1.37 8.42", "Ru -0.77 4.02 8.42", "Ru 3.90 1.33 8.42", "Ru 3.90 6.72 8.42", "Ru 1.53 2.70 8.42", "Ru 1.53 8.09 8.42", "Ru 6.20 5.39 8.42", "Ru -3.11 8.09 8.36", "Ru 1.56 5.39 8.36", "Ru 6.23 2.70 8.36"]}, "run_times": ["r²SCAN+rVV10 relaxation of the starting surface in our DFT code, with other functionals' single points (60 atoms): 1,466 s on 16 vCPUs (AMD EPYC).", "r²SCAN+rVV10 relaxations of a gas in our DFT code, with other functionals' single points, 6 runs (1 to 4 atoms): 29 to 1,510 s each on 8 vCPUs (AMD EPYC).", "relaxations with the treatment undone, on the learned potential PET-MAD-S (1.6): 29 s on 32 vCPUs (AMD EPYC).", "r²SCAN+rVV10 relaxations of the surfaces that products leave behind, in our DFT code, with other functionals' single points, 2 runs (59 to 62 atoms): 719 to 2,614 s each on 32 vCPUs (AMD EPYC).", "basin hopping on the learned potentials PET-MAD-XS and PET-MAD-S (1.6), 2 runs (63 atoms): 644 to 748 s each on 16 vCPUs (AMD EPYC).", "r²SCAN+rVV10 relaxations of a coverage's candidates in our DFT code, with other functionals' single points (63 atoms): 2,821 s on 32 vCPUs (AMD EPYC).", "relaxations with a learned potential, and not DFT (63 atoms): 1 s on one shared H100."]}